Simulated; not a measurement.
{"material": "amorphous GaScO₃ on monolayer WSe₂", "family": "amorphous insulators on monolayer channels", "design": {"channel": "WSe2", "host": "Ga", "guest": "Sc", "share": 0.5, "nitrogen": 0}, "what": "band alignment of amorphous GaScO₃ and monolayer WSe₂, as the mean of 16 stacks", "method": "A stack is periodic, with one perfect trigonal prismatic sheet of 12 formula units between the two faces of a film of the insulator. The film was melted and quenched alone by the learned potential PET-MAD, with every mass set to 25 u, and four hydrogens on each face, which extra anions balance (two H₂O in an oxide). Restraints kept it within 21 Å, the anions apart, and each hydrogen on an anion near its face. That potential, with D3's dispersion, laid the sheet on the film and set the stack's height. Then r²SCAN+rVV10 relaxed its atoms for up to about eight steps at Γ, and r²SCAN at one other k-point lined up the sheet and the film's middle by the potentials at their atoms. The insulator's edges are medians over 6 cells of the glass alone, which PET-MAD quenched and r²SCAN relaxed. They are from PBE0 with 1/ε∞ of exact exchange, in one snapshot of PET-MAD's zero-point and 300 K vibrations. The sheet is cut from the 2H crystal, as r²SCAN+rVV10 relaxes that. Its edges are the free sheet's in HSE06, each moved as spin–orbit coupling moves r²SCAN's. The code is our DFT code, but for the crystal, the spin–orbit shifts and the glass's ε∞, which are VASP's. The optical permittivity is from r²SCAN in VASP.", "check_against_measurements": {"summary": "This method failed its check, against 20 barriers for holes by photoemission on MoS₂ and WS₂ of one or more layers. A change of insulator was 1.31 eV off (root mean square), where 0.5 was allowed and predicting no change gives 1.28. The values were 1.0 eV off, and the worst, one each of TiO₂ and ZnO, 2.5 eV. Three changes of channel on silica were 0.95 eV off, against 0.57. Six conduction edges by internal photoemission were from 0.4 eV too low to 1.4 eV too high. These figures are from before hydrogen was tethered to the anions in the melt. The channel's gap, which the barrier for electrons subtracts, is unchecked, as are the density, the permittivity and the bonds.", "properties": {}}, "caveats": ["The barriers rest on the dipoles of the film's faces, which the potential and the assumed amount of hydrogen set, and the standard errors leave that out. The potential feels no long-range field, and nothing keeps a film unpolarised. So a stack's barriers are for the film's middle, between faces whose own can differ by 2 eV. An insulator that is grown on a sheet may meet it quite differently, and its screening of the sheet's gap isn't included.", "A stack has a gap if r²SCAN gives it over 0.3 eV at its one k-point. The others are averaged in, and the mean is unsound if they are the majority.", "By our own rule, a cell is partly crystallised if its cations' strongest Bragg peak is over half a perfect crystal's. Glassy ones have 0.15 to 0.4 of it, and some lie between.", "The hybrid's gaps of these glasses can miss those of real films by about 2 eV either way. Silica's is 9.9 eV against a measured 8.9 (Afanas'ev and Stesmans, 2000).", "The quick quench leaves defects in some films, such as molecules of water, or silicon with under four anions."], "percent_of_stacks_with_a_gap": 100.0, "channel_gap_ev": 1.763, "values": {"electron_barrier_ev": 1.047, "hole_barrier_ev": 2.621, "insulator_gap_ev": 5.43, "density_g_cm3": 4.234, "optical_permittivity": 3.668}, "standard_errors_of_sampling": {"electron_barrier_ev": 0.096, "hole_barrier_ev": 0.111, "insulator_gap_ev": 0.075, "density_g_cm3": 0.047, "optical_permittivity": 0.039}, "standard_deviation_between_stacks_ev": 0.313, "with_the_glass_edges_from": {"r2scan": {"electron_barrier_ev": 0.374, "hole_barrier_ev": 1.613}, "hse06": {"electron_barrier_ev": 0.746, "hole_barrier_ev": 2.332}, "dielectric_dependent_pbe0_at_rest": {"electron_barrier_ev": 1.158, "hole_barrier_ev": 2.871}}, "partly_crystallised_but_counted_with_the_rest": {"stacks": "0 of 16", "cells_of_the_glass": "0 of 6"}, "estimate_for_four_sheets": {"how": "No such stack was calculated. Four free sheets' edges are placed by the potentials at their outermost sheet's atoms, in the monolayer's line-up. They are from a 6×6 k-mesh, which can widen the gap by about 0.1 eV.", "electron_barrier_ev": 1.163, "hole_barrier_ev": 2.678, "channel_gap_ev": 1.59}, "definitions": "The barrier for holes is the channel's valence edge less the insulator's, and that for electrons is the insulator's conduction edge less the channel's. By our own rule, the glass's valence edge passes over one filled level for every 20 anions, which in oxides usually puts it 0.2 to 0.7 eV under the highest, and with nitrogen can put it further. Its conduction edge passes over up to as many empty levels that are spread over fewer than ten atoms.", "run_times": ["r²SCAN and HSE06 on the channel in our DFT code, 2 runs (3 to 12 atoms): 24 to 45 s each on 16 vCPUs (AMD EPYC, Intel Xeon).", "melt, quench and vibrations of the glass with PET-MAD, 6 runs (115 atoms): 1,742 to 2,979 s each on 4 vCPUs (AMD EPYC, Intel Xeon).", "r²SCAN relaxation of the glass in our DFT code, 6 runs (115 atoms): 110 to 466 s each on 16 vCPUs (AMD EPYC, Intel Xeon).", "levels of the glass in our DFT code, once with HSE06 and twice with dielectric-dependent PBE0, 6 runs (115 atoms): 327 to 579 s each on 16 vCPUs (AMD EPYC).", "melt and quench of the film with PET-MAD, 16 runs (147 atoms): 1,223 to 2,974 s each on 4 vCPUs (AMD EPYC, Intel Xeon).", "relaxation of the sheet on the film with PET-MAD and D3, 16 runs (183 atoms): 375 to 988 s each on 4 vCPUs (AMD EPYC, Intel Xeon).", "r²SCAN+rVV10 relaxation of the stack in our DFT code, 16 runs (183 atoms): 73 to 356 s each on 16 vCPUs (AMD EPYC, Intel Xeon)."]}